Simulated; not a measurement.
{"formula": "AgAu6Sn2", "space_group": "C2/m", "property": "optical response and colour of a metal", "method": {"name": "r²SCAN", "program": "dft", "known_error": "In our tests on 21 metals, its reflectance near 633 nm missed the measured one by 4 percentage points in the median, but by 19 to 28 in copper, TiN and AuAl₂, and in an earlier test by 38 in VN."}, "notes": ["The spectrum is that of independent particles, without local fields or spin–orbit coupling. The free electrons' damping isn't calculated, but taken as 0.1 eV. The transitions between bands are smeared by 0.1 eV, and their lifetimes, which would smooth peaks and dips, are left out.", "A reflectance is a flat surface's at normal incidence, and the colour is that of its mirror reflection in daylight. They and ε are means over polarisations. The film is free-standing and has that mean ε, and the sunlight is AM1.5G. The sphere is far smaller than the wavelength, and a value for a range is a mean over photon energy.", "r²SCAN puts the filled d bands of Au too high, so any transitions from them begin too low, in a true metal by some tenths of an eV.", "The lowest plasmon is taken as the first energy at which ε₁ rises through zero with an ε₂ under 2, or under 5 if that zero is sharp."], "values": {"unscreened_plasma_energy_of_free_electrons_eV": 5.86, "least_unscreened_plasma_energy_over_polarisations_eV": 4.94, "polarisation_of_plasmon_and_onset": "in the direction in which the crystal conducts best", "lowest_plasmon_eV": null, "interband_onset_eV": null, "reflectance_percent": {"450 nm": 67, "550 nm": 73, "633 nm": 75, "650 nm": 74}, "permittivity_at_633_nm": {"ε1": -18, "ε2": 20}, "interband_ε2": {"0.5 eV": 111, "0.75 eV": 71, "1 eV": 52, "1.25 eV": 36, "1.5 eV": 26, "2 eV": 18, "3 eV": 7.9, "5 eV": 5.0}, "plasmonic_quality_−ε1/ε2_at_633_nm": 0.91, "colour_CIELAB": {"L*": 88, "a*": -1, "b*": 5, "C*": 5}, "sunlight_absorbed_by_an_opaque_piece_percent": 25, "daylight_through_a_10_nm_film_percent": 24, "width_of_hyperbolic_range_eV": 0.0, "absorption_of_a_small_sphere_in_water_um2_per_um3": {"400 to 700 nm": 17, "700 to 1350 nm": 3.0}, "mean_interband_ε2_from_800_to_2500_nm": 55}, "structure": {"cell": {"a": 9.541, "b": 7.735, "c": 4.998, "beta": 102.69}, "sites": [["Ag", "2a", 0, 0, 0], ["Au", "4i", 0.1539, 0, 0.5794], ["Au", "8j", 0.081, 0.3097, 0.29], ["Sn", "4i", 0.3173, 0, 0.1484]], "relaxed_in": "r²SCAN", "starting_structure": "a calculated one from the Alexandria database"}, "ground_state": {"method": "r²SCAN", "program": "dft", "energy_above_hull_meV_per_atom": 118, "magnetic_order": "none"}, "notes_on_the_results": {"notes": ["The free electrons' plasma energy is 5.86 eV (6.8 at 14° from c, 5.7 at 27° from a and 4.9 along b). The plasmon is given for light polarised in the direction in which the crystal conducts best. That polarisation's ε₁ first rises through zero at 9.56 eV, but with an ε₂ of 2.0 that is too damped to count as a plasmon. With such a loss a zero counts only if its width is under a fifth of its energy, and this one's width is 8.37 eV. That polarisation has no plasmon up to 21 eV.", "For light polarised in the direction in which the crystal conducts best, the ε₂ of the transitions between bands is already over 1 at 0.3 eV, the lowest energy that is looked at, so no onset is given.", "At 633 nm, by axis, ε is −23 + 14i at 17° from c, −17 + 26i along b and −15 + 21i at 29° from a. Depending on the polarisation, the reflectance runs from 71 to 82%, a contrast of 12 points by the unrounded values.", "The absorption of a small sphere of it in water has no strong, clear peak between 0.5 and 5 eV, but rises to 94 μm² per μm³ by 5 eV. The sphere's plasmon needs ε₁ near −3.5 and a small ε₂."]}, "run_times": {"this_property": ["r²SCAN single point with independent-particle optics (9 atoms, 324 k-points, 135 bands, k·p interpolation between the k-points): 3.2 min on 4 vCPUs (Intel Xeon)."]}}